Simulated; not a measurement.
{"subject": "Diffusion of one Ta adatom on Si(100)-(2×1), with one Cl on each dimer atom", "series": ["Adatoms on Si(100)-(2×1), with one Cl on each dimer atom, in which the adatom changes"], "substrate": "The cell has Cl₈H₁₆Si₅₆ and one adatom, in 10.87 × 10.87 Å at 90°, and is 26.4 Å high. The slab was cut from the bulk crystal, with 7 atomic layers and an H-capped back. The lowest 2 layers and their H are held. Its lattice constants are r²SCAN+rVV10's. The clean slab was relaxed in each semilocal method, also from one random shake, which found nothing lower by over 0.02 eV.", "method": {"r²SCAN+rVV10": "Plane-wave PAW in the DFT code, with a cutoff of 510 eV (the middle of a smooth one), 2 × 2 k-points shifted off Γ, Gaussian smearing of 0.01 eV extrapolated to zero, and a dipole correction. Spin is collinear, with a free moment. Each site and saddle is converged to 0.03 eV/Å on DFT's own forces, and each saddle's DFT curvature along its path is negative or nearly zero, unless a doubt says otherwise. Forces had an SCF tolerance of 1e-6 eV an atom, which is looser than the default. Each energy had the default, and the program's search for lower electronic states.", "rev-vdW-DF2": "Converged in the same way in the same cell, with a cutoff of 510 eV. Its points began at r²SCAN+rVV10's, and it had no search of its own for other sites or paths.", "PBEsol": "Converged in the same way in the same cell, with a cutoff of 510 eV. Its points began at r²SCAN+rVV10's, and it had no search of its own for other sites or paths.", "HSE06+D3(BJ)": "Single points on r²SCAN+rVV10's structures, at 510 eV, with the search for lower electronic states. D3 has its published weights, under which its coefficients can jump along a path, so the barriers are HSE06's without it. Only each route's highest saddle was repeated.", "search": "The learned potential PET-MAD-S v1.6.0 and then PET-OMat-S v1.0.0, corrected to this case's 19 r²SCAN+rVV10 points, proposed the structures. From 14 unlike places it found 2 sites and traced 5 paths between sites. Exchange with the surface's atoms isn't covered. Every energy here is DFT's, but which sites a saddle joins, and the stability of each point in other directions, rest on that corrected potential. Routes that stop at a minimum beneath the surface weren't sought.", "left_out": "The energies have no zero-point or thermal part, and no spin–orbit coupling. The cell is neutral, and the surface has no defects but those named."}, "known_errors": ["Against 87 measured barriers on flat faces, mostly of metals, r²SCAN+rVV10's median error is 26% (0.08 eV), more often too high than too low, which misses our mark of 20%. Between cases that share an adatom or a substrate and differ by over 0.1 eV, it has the right order in 169 of 186 pairs, with a mean error of 47% of the mean difference. The measurements have errors too, and those of different laboratories sometimes differ severalfold. Only 9 of them aren't on metals (Ge(001), Si(001), TiO2(110), graphene), and there the median error is 31% (0.09 eV), or 26% in PBEsol.", "Against 26 measured adsorption energies of metal atoms, nearly all on metals, r²SCAN+rVV10's median error is 26% (0.53 eV; always guessing the measured median gives 15%), and it binds too strongly in 21. That misses our mark of 10%.", "A harder search from other starts, begun on another potential, was made for 19 random cases of this sort (4 slower ones, on the less symmetric faces above all, had not ended, and may do worse). It changed 1 of 18 barriers by over 0.03 eV (+0.12 eV), and 3 more had a value in only one of the searches. Rearranged structures are only met by chance, and it met one over 0.1 eV below the usual search's lowest in 4 of those cases. In one its lowest site was 0.1 eV (3%) lower.", "Thicker or wider slabs of this sort weren't tried with an adatom."], "meanings": "An adsorption energy is from the clean slab and the free atom, and is negative where the atom binds. A barrier for hopping is the highest saddle on the lowest route that was found from the adatom's lowest site to a copy of it, less that site's energy. A structure counts as rearranged, and not as a site, if an atom of the slab has left its place, or if the adatom lies over 2 Å below where it would touch the slab from above (by covalent radii). The capping Cl isn't counted in that height, so a site may lie between the caps or under them. At a site no such Cl has come off the slab.", "doubts": ["Some of these results are doubtful; see the notes after them."], "energies_eV": {"adsorption energy": {"r²SCAN+rVV10": -4.044, "rev-vdW-DF2": -4.169, "PBEsol": -5.172, "HSE06+D3(BJ)": -4.01}, "adsorption energy in the rearranged structure": {"r²SCAN+rVV10": -6.63}}, "not_found": ["r²SCAN+rVV10 has no barrier for hopping in the easiest direction, as the paths that were tried lead down into a rearranged structure."], "agreement_between_methods": ["The adsorption energy spans 1.162 eV among these 4 methods, or 27% of their mean size.", "They agree on the sign of each energy that more than one of them gives."], "sites_and_saddles_in_r²SCAN+rVV10": {"lowest site": {"nearest_neighbours_A": "1 Si at 2.59, 2 Cl at 2.59, 2 Si at 2.63, 2 Si at 2.82", "height_over_the_clean_slab's_outermost_atom_A": -1.99, "most_displaced_atom_of_the_slab": "Cl, by 0.35 Å", "adatom's_Bader_charge_e": 0.99, "adatom's_Hirshfeld_moment_muB": 1.92, "cell's_moment_muB": 3.0, "highest_filled_and_lowest_empty_level_at_the_sampled_k_points_from_the_vacuum_eV": {"r²SCAN+rVV10": [-4.66, -4.56], "HSE06+D3(BJ)": [-4.78, -4.46]}, "atoms_around_the_adatom_A": "Ta 0.00 0.00 0.00; Si 0.65 0.65 -2.42; Cl 0.71 -1.69 1.83; Cl -1.69 0.71 1.83; Si -0.59 2.31 -1.09; Si 2.31 -0.59 -1.10; Si 1.32 -2.48 -0.10; Si -2.48 1.32 -0.10; Si -0.55 -3.35 -1.21; Si -3.35 -0.55 -1.21; Si -1.96 -1.96 -2.48; Si -0.63 -0.64 -3.91; Si 4.12 0.25 0.12; Si 0.25 4.13 0.12; Cl 3.57 0.72 2.05; Cl 0.72 3.57 2.06"}, "other site 1": {"energy_over_the_lowest_site_eV": 0.289, "nearest_neighbours_A": "4 Cl at 2.57, 1 Si at 3.06, 1 Si at 3.07", "height_over_the_clean_slab's_outermost_atom_A": -0.73, "most_displaced_atom_of_the_slab": "Cl, by 0.27 Å", "adatom's_Hirshfeld_moment_muB": 2.56, "cell's_moment_muB": 4.0, "atoms_around_the_adatom_A": "Ta 0.00 0.00 0.00; Cl -2.49 -0.06 0.61; Cl -0.06 -2.49 0.61; Cl 0.06 2.49 0.61; Cl 2.49 0.06 0.61; Si 1.35 -1.35 -2.39; Si -1.36 1.36 -2.39; Si 0.51 -3.25 -1.36; Si 3.25 -0.51 -1.36; Si -0.52 3.26 -1.36; Si -3.26 0.52 -1.36; Si 0.00 0.00 -3.75"}, "rearranged structure": {"energy_over_the_lowest_site_eV": -2.586, "nearest_neighbours_A": "1 Cl at 2.23, 1 Cl at 2.25, 2 Si at 2.51", "height_over_the_clean_slab's_outermost_atom_A": -0.34, "most_displaced_atom_of_the_slab": "Cl, by 2.87 Å, with its neighbours 1 Ta at 2.25 Å", "adatom's_Bader_charge_e": 1.58, "adatom's_Hirshfeld_moment_muB": 0.5, "cell's_moment_muB": 1.0, "highest_filled_and_lowest_empty_level_at_the_sampled_k_points_from_the_vacuum_eV": {"r²SCAN+rVV10": [-5.14, -4.54]}, "atoms_around_the_adatom_A": "Ta 0.00 0.00 0.00; Cl 1.58 -1.58 0.10; Cl -0.80 0.80 1.94; Si 0.97 1.72 -1.55; Si -1.72 -0.96 -1.55; Si 0.09 -0.09 -2.85; Si -0.72 3.42 -1.65; Si -3.42 0.71 -1.65"}}, "clean_surface": {"band_edges_on_a_Γ_centred_2x2_mesh_from_the_vacuum_eV": {"r²SCAN+rVV10": [-6.15, -4.9], "HSE06+D3(BJ)": [-6.49, -4.8]}, "the_same_at_the_k_points_of_the_adatom's_runs,_which_can_miss_the_edges": {"r²SCAN+rVV10": [-6.22, -4.71], "HSE06+D3(BJ)": [-6.55, -4.6]}}, "free_atom": {"moment_muB": {"r²SCAN+rVV10": 3.0, "rev-vdW-DF2": 3.0, "PBEsol": 3.0, "HSE06+D3(BJ)": 3.0}}, "notes_on_the_results": {"doubts": ["The search met a structure in which the atom has gone beneath the surface, or displaced or reacted with its atoms, and which is 2.59 eV lower in r²SCAN+rVV10. So any barriers are those of a metastable adatom, and the barrier to that structure, which wasn't calculated, may be lower.", "In r²SCAN+rVV10 the other site 1 has partly filled or nearly touching levels, so the energy and moment there may depend on the cell and the k-mesh, and no polaron was sought.", "The methods give the adatom unlike spins at its lowest site, with 1.9 μB in r²SCAN+rVV10, 0.7 μB in rev-vdW-DF2, 0.7 μB in PBEsol and 1.9 μB in HSE06+D3(BJ)."]}, "run_times": ["r²SCAN+rVV10 relaxation of a clean slab (80 atoms): 61 s on 16 vCPUs (AMD EPYC).", "search for sites and paths on the learned potential PET-MAD-S v1.6.0 (81 atoms): 195 s on 8 vCPUs (Intel Xeon).", "r²SCAN+rVV10 single points that steer the search in the DFT code, 3 runs (81 atoms): 85 to 168 s each on 16 vCPUs (AMD EPYC, Intel Xeon 6975P-C).", "search for sites and paths on the learned potential PET-OMat-S v1.0.0, corrected to the DFT points so far, 3 runs (81 atoms): 335 to 1,192 s each on 8 vCPUs (AMD EPYC, Intel Xeon).", "r²SCAN+rVV10 points that settle a minimum, and its search for lower states, in the DFT code, 3 runs (81 atoms): 273 to 738 s each on 16 vCPUs (AMD EPYC 9755, Intel Xeon 6975P-C).", "r²SCAN+rVV10 points that settle a saddle, and its search for lower states, in the DFT code (81 atoms): 647 s on 16 vCPUs (AMD EPYC).", "r²SCAN+rVV10 single point of a clean slab, with the search for lower states, in the DFT code (80 atoms): 48 s on 16 vCPUs (AMD EPYC).", "r²SCAN+rVV10 states of a free atom in the DFT code (1 atoms): 64 s on 8 vCPUs (AMD EPYC).", "r²SCAN+rVV10 single point of a clean slab, for its band edges, in the DFT code (80 atoms): 9 s on one H200.", "rev-vdW-DF2 relaxation of a clean slab, 2 runs (80 atoms): 29 to 65 s each on 16 vCPUs (AMD EPYC).", "rev-vdW-DF2 single point of a clean slab, with the search for lower states, in the DFT code (80 atoms): 61 s on 16 vCPUs (AMD EPYC).", "rev-vdW-DF2 states of a free atom in the DFT code (1 atoms): 44 s on 8 vCPUs (AMD EPYC).", "rev-vdW-DF2 points that settle a minimum, and its search for lower states, in the DFT code (81 atoms): 270 s on 16 vCPUs (Intel Xeon).", "PBEsol relaxation of a clean slab, 2 runs (80 atoms): 17 to 48 s each on 16 vCPUs (AMD EPYC).", "PBEsol single point of a clean slab, with the search for lower states, in the DFT code (80 atoms): 51 s on 16 vCPUs (AMD EPYC).", "PBEsol states of a free atom in the DFT code (1 atoms): 22 s on 8 vCPUs (AMD EPYC).", "PBEsol points that settle a minimum, and its search for lower states, in the DFT code (81 atoms): 319 s on 16 vCPUs (Intel Xeon).", "HSE06+D3(BJ) single point of a clean slab, with the search for lower states, in the DFT code (80 atoms): 27 s on one H200.", "HSE06+D3(BJ) states of a free atom in the DFT code (1 atoms): 63 s on 8 vCPUs (AMD EPYC).", "HSE06+D3(BJ) single point of a clean slab, for its band edges, in the DFT code (80 atoms): 8 s on one H200.", "HSE06+D3(BJ) single points, with the search for lower states, in the DFT code (81 atoms): 51 s on one H100."]}